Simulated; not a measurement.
{"formula": "BSF", "space_group": "Amm2", "property": "effective masses", "method": {"name": "r²SCAN+rVV10 without spin–orbit coupling or phonons, as the bare bands' conductivity masses, averaged over each edge's carriers at 300 K", "program": "The DFT code and BoltzTraP2 26.3.1", "known_error": "In our tests against HSE06 with spin–orbit coupling, r²SCAN's mean masses were 8% off for the electrons of 12 semiconductors and 13% off for the holes of nine, which were mostly too light."}, "notes": ["A carrier's mass is the harmonic mean over directions.", "The distance to the next band is the least at one k-point, among the states within 0.1 eV of the edge.", "Coordinates of k are in the reciprocal axes of the conventional cell.", "The remaining notes are on the crystal's structure and ground state.", "The gap in r²SCAN+rVV10 is typically 20 to 30% too narrow, by our tests."], "structure": {"cell": {"a": 2.975, "b": 6.298, "c": 5.423}, "sites": [["B", "2a", 0, 0, 0], ["S", "2b", 0.5, 0, 0.1938], ["F", "2a", 0, 0, 0.7577]], "relaxed_in": "r²SCAN+rVV10", "starting_structure": "a calculated one from the Alexandria database"}, "values": {"electron_mass_mₑ": 0.67, "electron_masses_by_direction_mₑ": {"along a": 0.27, "along b": 2.1, "along c": 3.1}, "electron_density_of_states_mass_mₑ": 1.8, "effective_density_of_conduction_states_at_300_K_per_cm3": 6.1e+19, "conduction_bottom_at": "zone-boundary point k = (0.5, 0.5, 0.5)", "distance_to_the_next_conduction_band_eV": 2.47, "hole_mass_mₑ": 0.86, "hole_masses_by_direction_mₑ": {"along a": 0.39, "along c": 2.1, "along b": 2.2}, "hole_density_of_states_mass_mₑ": 1.2, "effective_density_of_valence_states_at_300_K_per_cm3": 3.2e+19, "valence_top_at": "zone-boundary point k = (0.5, 0, 0)", "distance_to_the_next_valence_band_eV": 1.64}, "ground_state": {"method": "r²SCAN+rVV10", "program": "dft", "energy_above_hull_meV_per_atom": 62, "magnetic_order": "none"}, "notes_on_the_results": {"notes": ["The remaining notes are on the crystal's structure and ground state.", "The crystal lies 62 meV per atom above another structure of this formula, one from our own calculations in space group P3m1, whose strongest bonds, judged by their lengths, form layers."]}, "run_times": {"this_property": ["r²SCAN+rVV10 single point with band energies, 5 runs (3 atoms, 180 k-points): from 6 s to 8 s (both of those: bands at 320 k-points) on 4 vCPUs (AMD EPYC), summing to 36 s.", "BoltzTraP2, band interpolation and Boltzmann transport (3 atoms, 2 bands, 672 irreducible k-points): 11 s on 4 vCPUs (AMD EPYC).", "Together these used 3.1 vCPU-minutes."]}}